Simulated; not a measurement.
{"formula": "Sc4Pd3Al", "space_group": "P4/mmm", "property": "orbital make-up of the electronic states", "method": {"name": "r²SCAN, with Löwdin's projections of the states", "program": "our DFT code", "known_error": "In our tests on 61 crystals, our DFT code and VASP agreed within 0.05 eV on a centre and 1 point on a share nine times in ten, but another choice of orbitals often changes a share by 10 to 60% of itself, and typically moves a centre by 0.1 eV, or by 0.3 for an early metal's d and 0.7 for a metal's p."}, "notes": ["Our DFT code projects the states on free atoms' orbitals, made orthogonal by Löwdin's method, and our own script averages over energy, so counts and shares are approximate.", "A shell's centre is the mean energy of the middle 80% of its filled states, over all its element's atoms, and its marks are the means around their 10% and 90% points. Its count includes its share of the bonds, so a formally empty shell has one too.", "Energies are from the Fermi level, and states are counted down to −12 eV, or −17 for Sc 3d and Al 3p. A shell may have gaps between its marks, so its centre is a mean and needn't be a level. Weight in a distant band can pull a mark far out, and the centre too.", "Densities of states are of both spins, and are converged to about 5%, except beside narrow peaks and in dips. Those at the Fermi level are averaged over about 0.1 eV, so beside a steep edge they take in its tail.", "The rest of the states lies in shells that aren't named, such as most elements' outer s, or in no orbital, as between the atoms. Most metals' empty p shells aren't projected on, so their neighbours' counts and shares take in part of that weight.", "The d shell of Sc is wide enough to take in part of the neighbours' states, so its weight in the filled states and at the Fermi level can be too high."], "structure": {"cell": {"a": 3.316, "c": 13.31}, "sites": [["Sc", "2g", 0, 0, 0.1226], ["Sc", "2g", 0, 0, 0.3664], ["Pd", "1c", 0.5, 0.5, 0], ["Pd", "2h", 0.5, 0.5, 0.2496], ["Al", "1d", 0.5, 0.5, 0.5]], "relaxed_in": "r²SCAN", "starting_structure": "a calculated one from the Alexandria database"}, "values": {"filled_shells": {"Sc 3d": {"electrons_per_atom": 1.8, "centre_eV": -2.26, "lower_mark_eV": -4.5, "upper_mark_eV": -0.3}, "Pd 4d": {"electrons_per_atom": 9.3, "centre_eV": -3.69, "lower_mark_eV": -4.5, "upper_mark_eV": -2.6}, "Al 3p": {"electrons_per_atom": 2.5, "centre_eV": -2.44, "lower_mark_eV": -5.4, "upper_mark_eV": -0.6}}, "states_at_the_fermi_level_per_eV_per_atom": 0.61, "mean_states_per_eV_per_atom_in_ranges_from_the_fermi_level": {"−1.5 to 0 eV": 0.5, "−0.3 to 0 eV": 0.63, "0 to 0.3 eV": 0.62, "0 to 1.5 eV": 1.05}, "shares_at_the_fermi_level_percent": {"Sc 3d": 58, "Pd 4d": 13, "Al 3p": 6, "the rest": 22}, "states_at_the_fermi_level_per_eV_per_atom_of_its_element": {"Sc 3d": 0.71, "Pd 4d": 0.21, "Al 3p": 0.29}}, "ground_state": {"method": "r²SCAN", "program": "our DFT code", "energy_above_hull_meV_per_atom": 15, "magnetic_order": "none"}, "notes_on_the_results": {"notes": ["Within 1.5 eV of the Fermi level the density of states, per eV and atom and averaged over about 0.1 eV, is highest (1.69) at +0.90 eV. Within 1.5 eV of the Fermi level it is lowest (0.41) at −1.35 eV."]}, "run_times": {"this_property": ["Our DFT code, r²SCAN single point with density of states (8 atoms, 363 k-points, 2,000-point k-mesh for the density of states): 12 s on 16 vCPUs (AMD EPYC)."]}}